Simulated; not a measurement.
{"formula": "Sr2Au5Ga3", "space_group": "P-4m2", "property": "plasma frequency and Fermi velocity", "method": {"name": "r²SCAN", "program": "The DFT code and BoltzTraP2 26.3.1", "known_error": "In our tests on 28 metals, its plasma frequencies missed the measured ones by 13% in the median and were mostly too high, most of all in the magnets Fe and FeSn, at 1.7 and 2.6 times the measured."}, "notes": ["BoltzTraP2 interpolated the bands from 243 irreducible k-points. The sums over the Fermi surface are at 300 K, without spin–orbit coupling. The plasma frequency is Drude's, unscreened. All electrons are taken to have one mean free path λ, which isn't calculated. Correlations that make electrons heavier are left out."], "values": {"plasma_frequency_eV": 4.94, "rms_fermi_velocity_1e5_m_per_s": 9.12, "resistivity_times_mean_free_path_1e-16_ohm_m2": 19.3, "lowest_plasma_frequency_eV": 2.58, "highest_plasma_frequency_eV": 5.76, "resistivity_times_mean_free_path_along_best_axis_1e-16_ohm_m2": 14.4, "resistivity_times_mean_free_path_along_worst_axis_1e-16_ohm_m2": 60.4}, "structure": {"cell": {"a": 4.361, "c": 11.432}, "sites": [["Sr", "2g", 0, 0.5, 0.2455], ["Au", "1a", 0, 0, 0], ["Au", "1b", 0.5, 0.5, 0], ["Au", "1c", 0.5, 0.5, 0.5], ["Au", "2g", 0, 0.5, 0.8443], ["Ga", "1d", 0, 0, 0.5], ["Ga", "2g", 0, 0.5, 0.6261]], "relaxed_in": "r²SCAN", "starting_structure": "a calculated one from the Alexandria database"}, "ground_state": {"method": "r²SCAN", "program": "dft", "energy_above_hull_meV_per_atom": 61, "magnetic_order": "none"}, "notes_on_the_results": {"notes": ["The plasma frequency is 5.76 eV in the ab plane and 2.58 along c, with a root mean square of 4.94. On their own k-mesh, these sums have 0.24 states per eV and atom at the Fermi level.", "The resistivity times λ is 14.4 × 10⁻¹⁶ Ω m² in the ab plane and 60.4 along c, with a harmonic mean of 19.3.", "The remaining notes are on the crystal's structure and ground state.", "Another structure of this formula, one from Alexandria in space group Ibam, lies 54 meV per atom below the crystal."]}, "run_times": {"this_property": ["r²SCAN single point with band energies (10 atoms, 196 k-points, bands at 45 k-points): 46 s on 4 vCPUs (Intel Xeon).", "r²SCAN single point with band energies, 4 runs (10 atoms, 196 k-points): from 16 s (bands at 105 k-points) to 57 s (bands at 320 k-points) on 16 vCPUs (Intel Xeon), summing to 2.5 min.", "BoltzTraP2, band interpolation and Boltzmann transport, 3 runs (10 atoms, 7 bands): from 7 s (45 irreducible k-points) to 9 s (243 irreducible k-points) on 4 vCPUs (Intel Xeon), summing to 25 s.", "Together these used 44 vCPU-minutes."]}}